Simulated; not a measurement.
{"formula": "Sr6TeSe2S3", "space_group": "C2/m", "property": "refractive index and optical absorption", "method": {"name": "r²SCAN+rVV10 by independent particles, moved to HSE06's gap, without excitons, local fields, phonons or spin–orbit coupling", "program": "dft", "known_error": "In our tests on 54 crystals with direct gaps over 1.2 eV, it missed the refractive index measured below the gap by 3% on average, while Abbe numbers were about a quarter too high, and absorption near the edge was often only half the measured."}, "notes": ["If p, d or f levels of Te form a band edge, spin–orbit coupling mixes them, which can brighten a weak or forbidden transition, though not one that parity forbids, and can shrink the spread between polarisations.", "The onsets share the error of HSE06's gap. In our tests on 150 semiconductors to which it gave 1 to 4 eV, HSE06 missed the measured gap by 0.3 eV on average, and was up to about 1 eV too narrow in ionic ones.", "Coordinates of k are in the reciprocal axes of the conventional cell.", "The remaining notes are on the crystal's structure and ground state.", "The gap in r²SCAN+rVV10 is typically 20 to 30% too narrow, by our tests.", "With spin–orbit coupling a gap in r²SCAN+rVV10 is usually too narrow, so it needn't be nearer the real one than the gap without."], "caution": "Some of these results are doubtful; see the notes after them.", "structure": {"cell": {"a": 19.126, "b": 4.38, "c": 8.785, "beta": 103.4}, "sites": [["Sr", "4i", 0.1659, 0, 0.5874], ["Sr", "4i", 0.1728, 0, 0.0819], ["Sr", "4i", 0.4981, 0, 0.2666], ["Te", "2a", 0, 0, 0], ["Se", "4i", 0.3329, 0, 0.6651], ["S", "2c", 0, 0, 0.5], ["S", "4i", 0.3334, 0, 0.1686]], "relaxed_in": "r²SCAN+rVV10", "starting_structure": "a calculated one from the Alexandria database"}, "values": {"refractive_index_at_long_wavelengths": 2.17, "electronic_permittivity": 4.71, "refractive_index_at_589_nm": 2.28, "birefringence_at_long_wavelengths": 0.004, "birefringence_at_589_nm": 0.007, "abbe_number": 14, "onset_of_direct_absorption_at_1_per_μm_eV": 3.41, "onset_above_band_gap_eV": 0.7, "onset_of_direct_absorption_at_10_per_μm_eV": 3.7, "direct_absorption_at_589_nm_per_μm": 0, "efficiency_of_an_ideal_solar_cell_0.5_μm_thick_by_direct_absorption_percent": 3.4}, "ground_state": {"method": "r²SCAN+rVV10", "program": "dft", "energy_above_hull_meV_per_atom": 27, "magnetic_order": "none"}, "notes_on_the_results": {"notes": ["Every transition is moved up by 0.46 eV, which makes the least direct gap 2.80 eV, as in HSE06. The band gap in HSE06 is 2.71 eV, and without phonons nothing is absorbed between the two.", "The transition across r²SCAN+rVV10's least direct gap, at the zone-boundary point k = (1, 0, 0), is weak: its Kane energy 2|p|²/m is 0.34 eV, as a mean over polarisations. The first transition at that point whose mean Kane energy is 1 eV or more lies 0.75 eV higher.", "Direct absorption that is under 1 per μm, but can still matter in a thick piece, begins at the least direct gap of 2.80 eV.", "Some polarisation reaches 1 per μm at 2.86 eV, and at 3.55 eV all of them do, a spread of 0.69 eV. The first polarisation lies along b and the last at 27° from a, 90° apart.", "Up to 10 eV, the mean ε₂, smoothed, has a peak of 6.8 at 7.5 eV.", "Sunlight (AM1.5G) offers 3.9 mA/cm² above the band gap of 2.71 eV, of which a film 500 nm thick on a mirror, with no reflection at its front, absorbs 1.5 by direct transitions. With only the radiative loss of a perfect absorber with that gap, a film's efficiency would be 3.4%.", "Spin–orbit coupling, which is left out, narrows the least direct gap by 0.11 eV, and may move the onsets by as much. The Abbe number would be lower, with the edge so near to blue light."]}, "run_times": {"this_property": ["HSE06 single point with band energies (12 atoms, 36 k-points, bands at 3 k-points): 31 s on 16 vCPUs (AMD EPYC).", "r²SCAN+rVV10 single point with independent-particle optics, 2 runs (12 atoms, 60 k-points): 39 s (1 k-point for the optics, 53 empty bands) and 21 min (93 empty bands) on 4 vCPUs (AMD EPYC).", "Together these used 95 vCPU-minutes."]}}